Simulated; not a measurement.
{"formula": "C10H16N6O4S", "space_group": "P-1", "property": "spin–orbit splittings at the band edges", "method": {"name": "r²SCAN with spin–orbit coupling", "program": "dft", "known_error": "In our tests on 11 semiconductors with no atom heavier than tellurium, r²SCAN's split-off energies were typically 5% under the measured ones (in Carrier and Wei, arXiv:cond-mat/0403409), while its gaps are usually too narrow, and its spin splittings have had only one test against measurement (Sakano et al., arXiv:1205.3005)."}, "notes": ["The bands, and so the gap, were made self-consistent with spin–orbit coupling, with no atom moved.", "The crystal has an inversion, which with time reversal keeps every level twofold, so no band's spins are split.", "Coordinates of k are in the reciprocal axes of the conventional cell.", "The remaining notes are on the crystal's structure and ground state.", "In a crystal of molecules, the gap in r²SCAN+rVV10 was typically 35 to 45% narrower than by G₀W₀ in our tests."], "caution": "The crystal's structure or ground state is in some doubt; see the notes after the results.", "structure": {"cell": {"a": 6.272, "b": 7.152, "c": 15.344, "alpha": 98.71, "beta": 89.93, "gamma": 105.87}, "sites": [["C", "2i", 0.0203, 0.2698, 0.0875], ["C", "2i", 0.0427, 0.2672, 0.4998], ["C", "2i", 0.0197, 0.7906, 0.659], ["C", "2i", 0.0956, 0.4452, 0.8677], ["C", "2i", 0.1232, 0.2654, 0.4151], ["C", "2i", 0.1961, 0.3217, 0.5799], ["C", "2i", 0.187, 0.7863, 0.4911], ["C", "2i", 0.2472, 0.8426, 0.6486], ["C", "2i", 0.2775, 0.6808, 0.9794], ["C", "2i", 0.3319, 0.8405, 0.5645], ["H", "2i", 0.046, 0.2046, 0.2757], ["H", "2i", 0.0795, 0.7843, 0.2239], ["H", "2i", 0.1607, 0.1853, 0.8209], ["H", "2i", 0.1517, 0.432, 0.6283], ["H", "2i", 0.153, 0.0402, 0.0559], ["H", "2i", 0.1691, 0.492, 0.1932], ["H", "2i", 0.1842, 0.1924, 0.6117], ["H", "2i", 0.2519, 0.7846, 0.4255], ["H", "2i", 0.3004, 0.3093, 0.4063], ["H", "2i", 0.2918, 0.2208, 0.1437], ["H", "2i", 0.3685, 0.3794, 0.5633], ["H", "2i", 0.4066, 0.7152, 0.2819], ["H", "2i", 0.4723, 0.8723, 0.0803], ["H", "2i", 0.4599, 0.5072, 0.2738], ["H", "2i", 0.4536, 0.3434, 0.9529], ["H", "2i", 0.5094, 0.8843, 0.557], ["O", "2i", 0.3166, -0.004, 0.8137], ["O", "2i", 0.3673, 0.9566, 0.2816], ["O", "2i", 0.3435, 0.5735, 0.2775], ["O", "2i", 0.4692, 0.7245, 0.7634], ["N", "2i", 0.0616, 0.2744, 0.8145], ["N", "2i", 0.0444, 0.4432, 0.1426], ["N", "2i", 0.1402, 0.7955, 0.975], ["N", "2i", 0.1635, 0.1684, 0.0981], ["N", "2i", 0.2594, 0.5047, 0.9286], ["N", "2i", 0.4431, 0.7422, 0.0397], ["S", "2i", 0.429, 0.9059, 0.7424]], "relaxed_in": "r²SCAN+rVV10", "starting_structure": "a measured one from the Crystallography Open Database"}, "values": {"r²SCAN_gap_without_the_coupling_eV": 4.2, "r²SCAN_gap_with_the_coupling_eV": 4.2, "valence_top_at": "near k = (0.5, 0, −0.33)", "conduction_bottom_at": "near k = (0.42, −0.21, 0.5)", "valence_spin_splitting_meV": 0, "valence_spin_splitting_coefficient_α_eV_Å": 0, "conduction_spin_splitting_meV": 0, "conduction_spin_splitting_coefficient_α_eV_Å": 0}, "ground_state": {"method": "r²SCAN+rVV10", "program": "dft", "energy_above_hull_meV_per_atom": 116, "magnetic_order": "none"}, "notes_on_the_results": {"notes": ["Without the coupling, neither edge is a threefold level that lies clear of the other bands, so no split-off energy is given.", "The remaining notes are on the crystal's structure and ground state.", "The crystal's relaxation moved far from the starting structure.", "Its volume ends 6% smaller than in the measured structure from which it began. The calculation leaves out thermal and zero-point expansion."]}, "run_times": {"this_property": ["r²SCAN single point, 2 runs (74 atoms): 11 s (18 k-points) and 24 s (72 k-points) on 16 vCPUs (AMD EPYC).", "r²SCAN single point with band energies, 2 runs (74 atoms, 18 k-points): 39 s (bands at 83 k-points) and 42 s (bands at 59 k-points) on 16 vCPUs (AMD EPYC).", "r²SCAN+SOC single point with band energies (74 atoms, 18 k-points, with a search for the band edges over many further k-points): 41 s on 16 vCPUs (AMD EPYC).", "Together these used 42 vCPU-minutes."]}}